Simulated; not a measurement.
{"formula": "SrMgZnAl2", "space_group": "Imm2", "property": "optical response and colour of a metal", "method": {"name": "r²SCAN", "program": "dft", "known_error": "In our tests on 21 metals, its reflectance near 633 nm missed the measured one by 4 percentage points in the median, but by 19 to 28 in copper, TiN and AuAl₂, and in an earlier test by 38 in VN."}, "notes": ["The spectrum is that of independent particles, without local fields or spin–orbit coupling. The free electrons' damping isn't calculated, but taken as 0.1 eV. The transitions between bands are smeared by 0.1 eV, and their lifetimes, which would smooth peaks and dips, are left out.", "A reflectance is a flat surface's at normal incidence, and the colour is that of its mirror reflection in daylight. They and ε are means over polarisations. The film is free-standing and has that mean ε, and the sunlight is AM1.5G. The sphere is far smaller than the wavelength, and a value for a range is a mean over photon energy. The dip is the lowest clear local minimum from 390 to 750 nm, and its place is only rough.", "The lowest plasmon is taken as the first energy at which ε₁ rises through zero with an ε₂ under 2, or under 5 if that zero is sharp. The strongest peak of energy loss can lie far higher. Over 8 eV ε₁ often grazes zero, so the plasmon can be many eV wide, and another zero could have counted. Its energy hasn't been tested against measurement."], "values": {"unscreened_plasma_energy_of_free_electrons_eV": 5.13, "least_unscreened_plasma_energy_over_polarisations_eV": 4.87, "polarisation_of_plasmon_and_onset": "along c", "lowest_plasmon_eV": 11.92, "interband_onset_eV": null, "reflectance_percent": {"450 nm": 55, "550 nm": 62, "633 nm": 60, "650 nm": 58}, "permittivity_at_633_nm": {"ε1": -0.27, "ε2": 29}, "dip_in_reflectance": {"wavelength_nm": 470, "reflectance_percent": 53}, "interband_ε2": {"0.5 eV": 33, "0.75 eV": 17, "1 eV": 14, "1.25 eV": 18, "1.5 eV": 19, "2 eV": 28, "3 eV": 17, "5 eV": 3.4}, "plasmonic_quality_−ε1/ε2_at_633_nm": 0.01, "colour_CIELAB": {"L*": 82, "a*": -1, "b*": 6, "C*": 6}, "sunlight_absorbed_by_an_opaque_piece_percent": 40, "daylight_through_a_10_nm_film_percent": 20, "width_of_hyperbolic_range_eV": 0.0, "absorption_of_a_small_sphere_in_water_um2_per_um3": {"400 to 700 nm": 14, "700 to 1350 nm": 6.3}, "mean_interband_ε2_from_800_to_2500_nm": 19}, "structure": {"cell": {"a": 4.398, "b": 4.477, "c": 11.551}, "sites": [["Sr", "2a", 0, 0, 0], ["Mg", "2b", 0, 0.5, 0.246], ["Zn", "2a", 0, 0, 0.61], ["Al", "2a", 0, 0, 0.3885], ["Al", "2b", 0, 0.5, 0.7465]], "relaxed_in": "r²SCAN", "starting_structure": "a calculated one from the Alexandria database"}, "ground_state": {"method": "r²SCAN", "program": "dft", "energy_above_hull_meV_per_atom": 15, "magnetic_order": "none"}, "notes_on_the_results": {"notes": ["The free electrons' plasma energy is 5.13 eV (4.9 along a, 4.9 along b and 5.6 along c). The plasmon is given for light polarised along c, where the crystal conducts best. That polarisation's ε₁ first rises through zero at 1.41 eV, but with an ε₂ of 14 that is too damped to count as a plasmon. The lowest zero that is sharp, or has little loss, is the plasmon at 11.92 eV.", "Up to 8 eV, the mean ε₂ of the transitions between bands has a local peak of 29 at 2.0 eV. For light polarised along c, the ε₂ of the transitions between bands is already over 1 at 0.3 eV, the lowest energy that is looked at, so no onset is given. A clear window, in which it stays under 1 just above the plasmon, is looked for only where the plasmon lies under 5 eV.", "At 633 nm, by axis, ε is 3.3 + 32i along a, 0.46 + 28i along b and −4.6 + 27i along c. Depending on the polarisation, it reflects 60% along a, 59% along b and 61% along c, a contrast of 3 points by the unrounded values.", "The absorption of a small sphere of it in water has no strong, clear peak between 0.5 and 5 eV, but rises to 135 μm² per μm³ by 5 eV. The sphere's plasmon needs ε₁ near −3.5 and a small ε₂.", "From 1.00 eV to 1.40 eV, ε₁ is negative for one polarisation and positive for another, and that is the widest of several such stretches. But to count as hyperbolic it has to be larger in size than ε₂ in both, and no such range is 0.05 eV wide. Within that stretch it comes nearest at 1.28 eV, where ε is 5.3 + 23i along a, 8.8 + 24i along b and −5.4 + 14i along c."]}, "run_times": {"this_property": ["r²SCAN single point with independent-particle optics (5 atoms, 512 k-points, 58 bands, k·p interpolation between the k-points): 44 s on 4 vCPUs (AMD EPYC)."]}}